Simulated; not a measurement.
{"formula": "Nb2CuP", "space_group": "P2_1/m", "property": "electric field gradients and quadrupole couplings", "method": {"name": "r²SCAN", "program": "dft", "known_error": "In our tests on 74 crystals, 83 quadrupole couplings of various elements lay typically 10% from the measured ones, and within 25% four times in five, though small ones can be far off."}, "notes": ["The gradients are for atoms at rest. Vzz is the tensor's principal value of largest size. A coupling is the size of eQVzz/h, for the isotope's tabulated quadrupole moment Q (Stone, IAEA, INDC(NDS)-0833, 2021). A site's number counts its element's sites in the structure's order."], "caution": "Some of these results are doubtful; see the notes after them.", "values": {"sites": {"Nb1": {"Vzz_1e21_V_per_m2": -1.75, "asymmetry": 0.54, "isotope": "93Nb", "quadrupole_coupling_size_MHz": 13.5, "highest_NQR_line_MHz": 2.2}, "Nb2": {"Vzz_1e21_V_per_m2": -3.79, "asymmetry": 0.3, "isotope": "93Nb", "quadrupole_coupling_size_MHz": 29.4, "highest_NQR_line_MHz": 4.86}, "Cu": {"Vzz_1e21_V_per_m2": 2.52, "asymmetry": 0.38, "Vzz_axis": "along b", "isotope": "63Cu", "quadrupole_coupling_size_MHz": 13.4, "highest_NQR_line_MHz": 6.86}, "P": {"Vzz_1e21_V_per_m2": 0.94, "asymmetry": 0.63}}}, "structure": {"cell": {"a": 5.05, "b": 3.549, "c": 6.997, "beta": 110.04}, "sites": [["Nb", "2e", 0.1892, 0.25, 0.4286], ["Nb", "2e", 0.1986, 0.25, 0.9203], ["Cu", "2e", 0.6486, 0.25, 0.7845], ["P", "2e", 0.6433, 0.25, 0.2851]], "relaxed_in": "r²SCAN", "starting_structure": "a calculated one from the Alexandria database"}, "ground_state": {"method": "r²SCAN", "program": "dft", "energy_above_hull_meV_per_atom": 71, "magnetic_order": "none"}, "notes_on_the_results": {"notes": ["By Löwdin's projections, Cu's d orbitals hold 9.60 electrons, and dxy + dx²−y² − (dxz + dyz)/2 − dz² is +0.03, with z along the axis of Vzz. These counts move charge from anions to cations, so they compare only between sites with like neighbours, and to about 0.03 electron. A positive imbalance makes Vzz more positive, but uneven p orbitals, which aren't counted, often outweigh it.", "At Nb1, Nb2 and P, a coarser mesh of k-points may change the gradient by up to a quarter, or by 0.04 × 10²¹ V/m² where it is small."]}, "run_times": {"this_property": ["r²SCAN single point with electric field gradients, 2 runs (8 atoms): 16 s (1,584 k-points) and 36 s (3,360 k-points) on 16 vCPUs (Intel Xeon).", "r²SCAN single point (8 atoms, 756 k-points): 19 s on 16 vCPUs (Intel Xeon).", "Together these used 19 vCPU-minutes."]}}